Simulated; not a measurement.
{"formula": "Fe3Pt", "space_group": "Pmmm", "property": "magnetic ground state among collinear orders", "method": {"name": "r²SCAN", "program": "dft", "known_error": "On metals of V to Ni other than oxides and halides in our tests, it told rightly whether a magnet has a net moment or is an antiferromagnet in 82 of 96, made strong magnets' net moments 14% too large on average, and gave moments to 13 of 22 that have no magnetic order. Its competing phases and elements may have used any of our builds. Put on one zero, their energies agreed within 0.13 meV per atom in nine of ten, but about one magnetic run in fifty ended in another state."}, "notes": ["The moments are spins alone, and a site's is that within a sphere whose radius is about 0.4 of its atom's shortest bond.", "A label such as Fe1 counts that element's sites, in the structure's order.", "The values with spin–orbit coupling rest on a further run, with no atom moved and the spins started along c. All the others leave it out.", "Moments that are too large can reverse the polarisation's sign, as they do in iron.", "r²SCAN puts the magnetic metals Cr, Fe and Co too low in energy beside many of their compounds, so one that has been made can seem unstable, most of all where that element is among its competing phases.", "In our tests r²SCAN made most magnetic metals' net moments too large, a few by over half. A weak moment can be several times too large, and even a large one may not be real."], "caution": "Some of these results are doubtful; see the notes after them.", "values": {"magnetic_order": "ferromagnetic", "kind_of_order_is_decided_in_this_method": true, "net_moment_μB_per_formula_unit": 9.27, "magnetisation_T": 2.08, "site_moments_μB": {"Fe1": 2.83, "Fe2": 3.15, "Pt": 0.47}, "spin_polarisation_at_fermi_level_percent": -55, "with_spin_orbit": {"sizes_of_spin_moments_μB": {"Fe": {"from": 2.83, "to": 3.14}, "Pt": 0.46}, "net_spin_moment_μB_per_formula_unit": 9.23}, "without_it_on_the_same_k_points": {"sizes_of_spin_moments_μB": {"Fe": {"from": 2.83, "to": 3.14}, "Pt": 0.47}, "net_spin_moment_μB_per_formula_unit": 9.25}, "list_of_orders": [{"order": "parallel spins", "energy_meV_per_magnetic_atom": 0}, {"order": "spins opposed in none of the Fe1–Fe2 pairs at 2.52 Å, none of the Fe1–Fe1 pairs at 2.81 Å and all of the Fe2–Fe2 pairs at 3.12 Å", "energy_meV_per_magnetic_atom": 13.1}, {"order": "spins opposed in 1/4 of the Fe1–Fe2 pairs at 2.52 Å, half of the Fe1–Fe1 pairs at 2.81 Å and half of the Fe2–Fe2 pairs at 3.12 Å", "energy_meV_per_magnetic_atom": 170}, {"order": "spins opposed in all of the Fe1–Fe2 pairs at 2.52 Å, none of the Fe1–Fe1 pairs at 2.81 Å and all of the Fe2–Fe2 pairs at 3.12 Å", "energy_meV_per_magnetic_atom": 463}]}, "measured": ["Measured on Fe3Pt (ordered fcc, Pm-3m): ordered moment 0.5 μB (for Pt).", "Measured on Fe3Pt (Cu3Au type, Pm-3m): ordered moment 0.5 μB (for Pt, 4.2 K, atomically ordered).", "Measured on Fe3Pt (Cu3Au (L1_2) type, ordered, Pm-3m): saturation moment per atom 2.2 μB (extrapolated to 0 K, magnetization).", "Measured on Fe3Pt (Cu3Au type, Pm-3m): saturation moment per atom 2.24 μB (0 K, ordered state).", "Measured on Fe0.75Pt0.25 (Pm-3m): saturation moment per atom 2.15 μB."], "structure": {"cell": {"a": 2.804, "b": 3.16, "c": 5.853}, "sites": [["Fe", "1a", 0, 0, 0], ["Fe", "2t", 0.5, 0.5, 0.2338], ["Pt", "1c", 0, 0, 0.5]], "relaxed_in": "r²SCAN", "starting_structure": "a calculated one from the Alexandria database"}, "ground_state": {"method": "r²SCAN", "program": "dft", "energy_above_hull_meV_per_atom": 31}, "notes_on_the_results": {"notes": ["By their coarse meshes of k-points, the list's energies can be several meV off.", "The polarisation is averaged over about 0.1 eV, and is negative since it favours the minority spin.", "The crystal lies 31 meV per atom above another structure of this formula, one from Alexandria in space group Pm-3n.", "This is the lowest state found from 20 collinear starts. The list's distances and energies, per Fe, are from rougher runs with fewer k-points, on the structure relaxed from parallel spins. With the two compared states relaxed and with the full k-points, the best other state lies 11.2 meV per Fe higher. The list leaves out further states, from +214 up."]}}